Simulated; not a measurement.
{"formula": "GaP", "space_group": "F-43m", "property": "phonon-limited carrier mobility", "of": {"carriers": "holes"}, "method": {"name": "Iterated Boltzmann equation with all phonons and electron–phonon matrix elements in PBEsol at the structure given, dipoles and quadrupoles included, on bands that our own script fitted to HSE06's, with spin–orbit coupling in the bands but not in the permittivities", "program": "ABINIT 10.8.3, and our DFT code for HSE06's bands", "known_error": "It leaves out defects, dopants and two-phonon scattering, and in our tests on ten mobilities it gave 0.7 to 3.2 times the measured value, and typically 1.7 times."}, "notes": ["The remaining notes are on the crystal's structure and ground state.", "The gap in r²SCAN is typically 20 to 30% too narrow, by our tests."], "caution": "Some of these results are doubtful; see the notes after them.", "values": {"drift_mobility_300K_cm2_per_V_s": 270, "weighted_mobility_300K_cm2_per_V_s": 220, "diffusion_coefficient_300K_cm2_per_s": 7.0, "momentum_relaxation_time_300K_fs": 75, "acoustic_branches_share_of_resistance_to_nearest_5_percent": 25, "conductivity_mass_300K_in_electron_masses": 0.49, "density_of_states_mass_of_all_valleys_300K_in_electron_masses": 0.87, "effective_density_of_states_300K_1e19_per_cm3": 2.0, "modelled_seebeck_coefficient_at_1e18_per_cm3_300K_microvolt_per_K": 440, "modelled_highest_power_factor_300K_microwatt_per_cm_K2": 28, "electronic_permittivity": 9.5, "static_permittivity": 11.5, "highest_phonon_energy_meV": 48}, "structure": {"cell": {"a": 5.451}, "sites": [["Ga", "4a", 0, 0, 0], ["P", "4c", 0.25, 0.25, 0.25]], "relaxed_in": "r²SCAN", "starting_structure": "a measured one from the Crystallography Open Database"}, "measured": ["The measured hole mass is 0.54 mₑ, the heavy-hole mass, by cyclotron resonance (quoted by Leveillee et al., arXiv:2301.02323, 2023).", "The measured static permittivity is 10.97, at 300 K, by infrared ellipsometry, on a single crystal (Samarasingha and Zollner, arXiv:2105.06662, 2021).", "The measured electronic permittivity is 9.11, at 300 K (quoted by Skelton et al., arXiv:2005.00277, 2020).", "The measured hole mobility is 150 cm²/(V s), given as an upper limit (quoted by the Ioffe Institute's archive of semiconductors).", "A static permittivity can change greatly with temperature where a phonon is soft.", "Defects scatter too, so a real sample's value tends to lie below a perfect crystal's."], "ground_state": {"method": "r²SCAN", "program": "our DFT code", "energy_above_hull_meV_per_atom": 0, "magnetic_order": "none"}, "notes_on_the_results": {"notes": ["The power factor isn't converged with the carriers' mesh of wavevectors.", "The holes lie in one valley at Γ. The band nearest the gap holds 88% of the holes, and the next bands hold the rest.", "The permittivities are PBEsol's, with its gap widened by 0.78 eV, as much as HSE06 widens it between PBEsol's edges. 1/ε∞ − 1/ε₀, together with the polar phonons' energy, sets how strongly those of long wavelength scatter. At shorter wavelengths the scattering keeps more of PBEsol's own screening.", "The Seebeck coefficient and the power factor are from a model with these carriers alone, in which the conductivity is a power of the energy, fitted to the Boltzmann equation's solution. The power factor is the highest within the doping that the model covers, at about 3 × 10¹⁹ per cm³. The model leaves out scattering by dopants, screening by their carriers, and phonon drag. In our tests on 19 samples of seven crystals, within the doping that it covers, it gave 0.3 to 1.4 times the measured Seebeck coefficients, and typically 0.8 times. It gave 1.2 to 6 times four measured power factors. With a third as many wavevectors the power factor is 33% higher, so it isn't converged. On that mesh the mobility changes the other way, so the difference comes from the model's fitted exponent or the density-of-states mass.", "With PBEsol's own bands (conductivity mass 0.5 mₑ) and electronic permittivity (11.0), the mobility would be about the same. With a third as many wavevectors for the carriers, the mobility is 12% lower, so a finer mesh would probably raise it further."]}, "run_times": {"this_property": ["ABINIT, PBEsol search for band valleys with its ground state (2 atoms, bands with spin–orbit coupling): 1.7 min on 32 vCPUs (AMD EPYC).", "ABINIT, PBEsol DFPT electron–phonon coupling with its ground state and iterative Boltzmann mobilities (2 atoms, 4×4×4 q-mesh, k-meshes up to 62×62×62 near the band edge, bands with spin–orbit coupling): 12 min on 32 vCPUs (AMD EPYC)."]}}